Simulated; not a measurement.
{"step": "the O vacancy + H₂ → 2 H on its cations", "site": "a vacancy of O", "place": "0.4 Å into the amorphous SiO₂ from interface 1, β-Ga₂O₃(-201) under amorphous SiO₂", "stack": "amorphous SiO₂ on β-Ga₂O₃(-201)", "series": ["the reactions of one O vacancy (at O185, a vacancy of O) in a stack of amorphous SiO₂ on β-Ga₂O₃(-201), by the reagent", "the step the O vacancy + H₂ → 2 H on its cations, at the O vacancy of amorphous SiO₂ in a stack of amorphous SiO₂ on β-Ga₂O₃(-201), by its depth at interface 1, β-Ga₂O₃(-201) under amorphous SiO₂"], "model": "The clean cell has 249 atoms and is 10.6 × 10.6 Å in the plane. It repeats 14 Å of β-Ga₂O₃ and 13 Å of amorphous SiO₂, with no vacuum. The periodic stack has 14 Å of β-Ga₂O₃(-201), at its own lattice, and 13 Å of amorphous SiO₂, with two abrupt interfaces and no hydrogen. The glass was melted and quenched between the crystal's faces, with springs to keep the crystal whole, on the learned potential NEP89, and then annealed on the learned potential PET-MAD, while a restraint kept the layers from polarising along the normal. This one was chosen from 8 that r²SCAN relaxed, by their energies, gaps, built-in fields and odd coordinations. r²SCAN aged it by keeping whichever of 210 local disturbances lowered it, and relaxed its atoms and its period. In r²SCAN its highest filled orbital is a tail state, mostly on one O atom. It is one model of many possible local structures. In HSE06 the clean stack has filled states on O up to 0.4 eV over the crystal's valence edge, which can take a hole from a defect.", "method": "Plane-wave PAW DFT in our DFT code, with waves that fade out about a cutoff of 510 eV and end at 561, the one k-point (¼, ¼, ¼) and 0.01 eV of Gaussian smearing. A model of springs sketched routes for this step, with its possible partners and the sides from which they meet. A learned potential followed those, and proposed 2 routes. The meta-GGA r²SCAN took a single point at each one's top, and relaxed the ends of each, with all atoms free in a fixed lattice. It ran a climbing-image nudged elastic band of five inner images on 2 of them, and the one with about the lowest top is given, with a preference for the named bonds and for low ends. The screened hybrid HSE06 then relaxed that route's ends and band again. The values in the double range-separated hybrid HISS are single points on HSE06's structures. The values in r²SCAN+rVV10 and the GGA RPBE are single points on r²SCAN's structures. The periodic images of each stage's fitted dipole are removed by this study's own model of layered dielectrics. Every functional's start, top and end were solved with a search for lower electronic states. This is one step at one site of one model, and another mechanism can be lower. The energies have no vibrations, tunnelling or temperature.", "known_errors": "Against 10 measured activation energies of H₂'s reaction with dangling bonds and of the H's loss, with zero-point terms, HSE06 was 0.35 eV off on average (16% of their size). That missed our marks, but beat predicting no change between like cases. The others' mean misses were: HISS 0.36 eV (17%), r²SCAN 0.39 eV (18%). At the Si and Ge of a channel, its barriers counted from H₂ in the gas were on average 0.33 eV too low (21%), and its energies to free an H atom 0.48 eV too high (18%). Some of the measured barriers count from H₂ dissolved in the oxide, which could move that first error by 0.1 eV (6%) either way. Those are all in Si, SiGe, SiC or SiO₂, and no other material's, passivant's or step's energy was checked. In 162 cases drawn at random, a wider search from another seed found a top over 0.1 eV lower in r²SCAN for 11, by up to 1.05 eV (65% of its barrier). In 124 cases, VASP's r²SCAN barrier on the same structures differed by 0.01 eV on average (0.9%). A site alone was relaxed once from the clean stack's structure, with no search for lower forms. ", "conventions": "The reaction energy is the end's less the start's. Each is this route's own local minimum, with the reactants or the products side by side, and their lowest form can lie well under it. Atoms keep their numbers in the clean stack, but for added ones and the site's own H, which follow those, and z runs across the layers. Each near atom is given in one periodic image, so a bond may cross the cell's edge. An IAO charge is an atom's charge in our DFT code's intrinsic atomic orbitals.", "bonds_in_HSE06": {"broken": ["H250–H251"], "formed": ["Ga57–H251", "Si152–H250"]}, "barrier_eV": {"HSE06": 0.34, "HISS": 0.34}, "reverse_barrier_eV": {"HSE06": 2.95, "HISS": 3.33}, "reaction_energy_eV": {"HSE06": -2.61, "HISS": -3.0}, "agreement_of_the_functionals": {"spread_of_the_barrier": "0.11 eV, or 32% of HSE06's barrier", "all_give_the_reaction_energy_one_sign": true}, "paths": {"HSE06": {"distance_along_it_angstrom": [0.0, 0.99, 2.16, 3.65, 5.06, 6.24, 7.26], "uncorrected_energy_eV": [0.0, 0.01, 0.11, 0.34, 0.2, -2.18, -2.61], "lengths_angstrom": {"Ga57–H251": [3.29, 3.83, 3.26, 2.22, 1.83, 1.51, 1.52], "Ga58–H250": [5.38, 4.81, 4.26, 3.71, 2.92, 2.56, 2.55], "Si152–H250": [3.63, 3.07, 2.87, 2.74, 2.29, 1.49, 1.45], "H250–H251": [0.74, 0.74, 0.74, 0.75, 0.83, 1.85, 2.27]}}}, "rates": {"about": "Estimates as (kT/h) exp(−barrier/kT), with any zero-point term above, and with no entropy or tunnelling. They are for atoms that already lie as at that end, so the supply of a reactant isn't in them. A barrier under 0.15 eV has none, nor has a path with no top between its ends, or an end that is held or that lies over a dip. The isotope ratio is from the harmonic partition functions of the modes above. An error of 0.1 eV is a factor of 18 at 125 °C, and of 6 at 400 °C.", "forward at 125 °C": {"log10_per_second": {"HSE06": 8.1, "HISS": 8.1}, "spread_in_decades": 1.4, "rate_over_that_with_D_for_every_moving_H": 1.0}, "forward at 400 °C": {"log10_per_second": {"HSE06": 10.3, "HISS": 10.3}, "spread_in_decades": 0.8, "rate_over_that_with_D_for_every_moving_H": 1.1}, "reverse at 125 °C": {"log10_per_second": {"HSE06": -23.9, "HISS": -28.7}, "spread_in_decades": 10.3, "rate_over_that_with_D_for_every_moving_H": 1.1}, "reverse at 400 °C": {"log10_per_second": {"HSE06": -8.6, "HISS": -11.4}, "spread_in_decades": 6.0, "rate_over_that_with_D_for_every_moving_H": 0.9}}, "electrons_in_HSE06": {"gap of β-Ga₂O₃, eV": 4.19, "start": {"iao_charges": {"H250": -0.01, "H251": 0.01, "Si152": 1.4, "Ga57": 0.81, "Ga58": 1.12}, "localised orbitals over the valence edge of β-Ga₂O₃": [{"eV": 2.09, "spin": "both", "filling": 1.0, "largest_shares": {"Si152": 0.26, "Ga57": 0.23, "O132": 0.11, "O246": 0.07}}, {"eV": 5.28, "spin": "both", "filling": 0.0, "largest_shares": {"Ga57": 0.23, "Si152": 0.14, "O144": 0.04}}]}, "top": {"iao_charges": {"H250": 0.06, "H251": 0.02, "Si152": 1.28, "Ga57": 0.9, "Ga58": 1.11}, "localised orbitals over the valence edge of β-Ga₂O₃": [{"eV": 2.44, "spin": "both", "filling": 1.0, "largest_shares": {"Si152": 0.32, "Ga57": 0.12, "O132": 0.09, "O138": 0.07}}, {"eV": 6.01, "spin": "both", "filling": 0.0, "largest_shares": {"Ga57": 0.13, "Si152": 0.07, "Ga1": 0.04, "H250": 0.04}}]}, "end": {"iao_charges": {"H250": -0.17, "H251": -0.13, "Si152": 1.58, "Ga57": 0.89, "Ga58": 1.16}, "localised orbitals over the valence edge of β-Ga₂O₃": [{"eV": 0.38, "spin": "both", "filling": 1.0, "largest_shares": {"H251": 0.33, "O145": 0.12, "Ga57": 0.07, "O132": 0.07}}]}}, "ends_in_HSE06": {"start": [{"atom": "H250", "bonds_angstrom": {"H251": 0.737}}, {"atom": "H251", "bonds_angstrom": {"H250": 0.737}}, {"atom": "Si152", "bonds_angstrom": {"O246": 1.647, "O235": 1.655, "O129": 1.721}, "bond_angles_degrees": [99.0, 101.6, 111.7]}, {"atom": "Ga57", "bonds_angstrom": {"O132": 1.84, "O145": 1.86, "O144": 1.945}, "bond_angles_degrees": [95.1, 99.2, 112.4]}, {"atom": "Ga58", "bonds_angstrom": {"O203": 1.809, "O145": 1.81, "O149": 1.836, "O138": 1.871}, "bond_angles_degrees": [98.5, 105.8, 106.9, 111.4, 116.2, 117.2]}], "end": [{"atom": "H250", "bonds_angstrom": {"Si152": 1.448}}, {"atom": "H251", "bonds_angstrom": {"Ga57": 1.517}}, {"atom": "Si152", "bonds_angstrom": {"H250": 1.448, "O235": 1.624, "O246": 1.633, "O129": 1.668}, "bond_angles_degrees": [101.8, 104.4, 105.8, 107.2, 118.8, 119.6]}, {"atom": "Ga57", "bonds_angstrom": {"H251": 1.517, "O144": 1.847, "O145": 1.86, "O132": 1.876}, "bond_angles_degrees": [103.7, 104.4, 104.8, 111.7, 113.7, 117.3]}, {"atom": "Ga58", "bonds_angstrom": {"O145": 1.806, "O203": 1.806, "O149": 1.832, "O138": 1.862}, "bond_angles_degrees": [99.3, 104.5, 106.7, 112.6, 113.1, 119.6]}]}, "near_atoms_in_HSE06_angstrom": {"start": {"H251": [0.15, -1.09, 1.09], "H250": [0.51, -0.86, 1.68], "O245": [1.01, 1.53, 0.07], "Ga57": [-1.08, -0.21, -1.83], "O205": [-1.4, 1.48, 1.37], "O246": [1.13, -2.3, -0.57], "Si181": [-0.16, 2.38, 0.85], "Si180": [2.5, 0.98, 0.53], "O198": [-2.19, -0.97, 1.62], "O144": [-0.81, 1.68, -2.2], "Si169": [-1.84, 0.35, 2.48], "O225": [2.6, 0.17, 1.91], "Si152": [-0.26, -2.88, -1.23], "Si158": [2.52, -1.64, -1.09], "O132": [0.03, -0.92, -3.11], "O233": [-0.64, 0.09, 3.55], "Ga56": [0.82, 2.39, -2.56], "O145": [-2.87, -0.21, -2.36], "Si171": [-3.7, -1.45, 1.21], "O203": [-3.62, -2.23, -0.15], "Ga58": [-3.35, -1.9, -1.91], "O235": [-0.83, -4.2, -0.41], "O200": [0.56, -3.11, 3.21], "O129": [0.4, -3.61, -2.64], "Si175": [3.02, -0.27, 3.4], "Ga52": [-0.6, -2.52, -3.97], "O138": [-2.19, -3.06, -2.8], "Si165": [-1.29, 4.98, -0.71], "Ga48": [-3.94, 0.87, -3.58], "O149": [-5.03, -2.3, -2.52], "Ga49": [4.63, -1.19, -3.82], "Ga59": [5.05, -3.93, -1.97]}, "top, those over 0.1 Å from the start": {"H251": [0.0, 0.0, 0.0], "H250": [-0.57, -0.49, 0.1], "O245": [1.09, 1.65, 0.09], "O225": [2.49, 0.1, 1.9], "O233": [-0.56, 0.05, 3.5], "O138": [-2.25, -3.11, -2.88]}, "end, those over 0.1 Å from the start": {"H251": [-1.04, -0.08, -0.36], "H250": [-1.11, -2.28, -0.9], "O245": [1.03, 1.39, 0.16], "Ga57": [-1.15, 0.19, -1.85], "O205": [-1.39, 1.4, 1.53], "O246": [1.23, -2.45, -0.47], "Si181": [-0.15, 2.23, 0.9], "Si180": [2.51, 0.85, 0.59], "O198": [-2.12, -1.08, 1.65], "O144": [-0.82, 1.91, -2.43], "Si169": [-1.8, 0.21, 2.56], "O225": [2.54, -0.04, 1.93], "Si152": [-0.05, -3.25, -1.08], "O132": [-0.04, -0.9, -2.9], "O233": [-0.56, -0.07, 3.57], "Ga56": [0.84, 2.51, -2.75], "O145": [-2.87, -0.16, -2.48], "Ga58": [-3.38, -1.82, -1.98], "O235": [-0.57, -4.61, -0.35], "Si175": [3.03, -0.37, 3.43], "Ga52": [-0.68, -2.43, -3.84], "Si165": [-1.27, 4.76, -0.74]}}, "run_times": ["r²SCAN relaxation in our DFT code (249 atoms): 51 s on 16 vCPUs (AMD EPYC).", "r²SCAN single point with a search for lower states in our DFT code, 5 runs (248 to 250 atoms): 101 to 710 s each on 16 vCPUs (AMD EPYC, Intel Xeon).", "sketches of the reaction's routes from a model of springs: 4 s on 2 vCPUs (AMD EPYC).", "searches for saddles and their ends with a learned potential, and not DFT (250 atoms): 48 s on one shared H100.", "r²SCAN single point in our DFT code, 2 runs (250 atoms): 72 to 89 s each on 16 vCPUs (AMD EPYC, Intel Xeon).", "r²SCAN relaxation of a reaction's end in our DFT code, 5 runs (248 to 250 atoms): 61 to 157 s each on 16 vCPUs (AMD EPYC, Intel Xeon, Intel Xeon 6975P-C).", "r²SCAN elastic band in our DFT code, 2 runs (250 atoms): 2,257 to 2,655 s each on 16 vCPUs (AMD EPYC).", "HSE06 relaxation in our DFT code (249 atoms): 293 s on 16 vCPUs (AMD EPYC).", "HSE06 single point with a search for lower states in our DFT code (249 atoms): 37 s on one H200.", "HSE06 relaxation of a reaction's end in our DFT code, 3 runs (248 to 250 atoms): 456 to 1,027 s each on 16 vCPUs (AMD EPYC, Intel Xeon 6975P-C).", "HSE06 elastic band in our DFT code (250 atoms): 4,114 s on 32 vCPUs (Intel Xeon).", "HSE06 single point with a search for lower states in our DFT code, 4 runs (248 to 250 atoms): 549 to 858 s each on 32 vCPUs (AMD EPYC).", "HISS single point with a search for lower states in our DFT code, 4 runs (248 to 250 atoms): 727 to 1,448 s each on 32 vCPUs (AMD EPYC).", "HISS single point with a search for lower states in our DFT code (249 atoms): 61 s on one H100.", "RPBE single point with a search for lower states in our DFT code, 5 runs (248 to 250 atoms): 114 to 596 s each on 16 vCPUs (AMD EPYC, Intel Xeon, Intel Xeon 6975P-C).", "r²SCAN+rVV10 single point with a search for lower states in our DFT code, 5 runs (248 to 250 atoms): 170 to 467 s each on 16 vCPUs (AMD EPYC, Intel Xeon, Intel Xeon 6975P-C).", "r²SCAN displacements of hydrogen in our DFT code, 3 runs (250 atoms): 370 to 973 s each on 16 vCPUs (AMD EPYC, Intel Xeon, Intel Xeon 6975P-C)."]}